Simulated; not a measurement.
{"material": "amorphous Ti₀.₆Al₀.₄O₁.₈ on Si", "family": "amorphous insulators on silicon, germanium and other cubic channels", "design": {"channel": "Si", "host": "Ti", "guest": "Al", "share": 0.4, "nitrogen": 0}, "what": "one periodic stack of amorphous Ti₀.₆Al₀.₄O₁.₈ and Si(001), with two interfaces", "formula": "Al18Ti27O97Si88", "method": "A stack is periodic, with two abrupt interfaces on Si(001), and has no native oxide, interlayer, hydrogen or fixed charge. The insulator has just enough extra anions to take the electrons of the faces' cut bonds. The insulator was melted and quenched between the faces by the learned potential PET-MAD, with every mass set to 25 u, under restraints that keep the channel whole, its back bonds free of anions, the anions apart and the film unpolarised. Then r²SCAN relaxed it for up to about eight steps at one k-point, with the channel's inner planes held, and lined up the two sides by the potentials at their atoms. The insulator's edges are medians over 6 cells of the glass alone, which PET-MAD quenched and r²SCAN relaxed. They are from PBE0 with 1/ε∞ of exact exchange, in one snapshot of PET-MAD's zero-point and 300 K vibrations. The channel's edges are HSE06's at r²SCAN's lattice, with the valence edge raised as spin–orbit coupling raises r²SCAN's. The code is our DFT code, but for the channel's lattice and spin–orbit shift and the glass's ε∞, which are VASP's.", "check_against_measurements": {"summary": "This method failed its check, against internal photoemission from one group on 12 channels and photoemission from seven groups on silicon. Between channels, a change in the insulator's conduction edge over the channel's valence edge was 0.68 eV off (root mean square), where 0.5 was allowed and predicting no change gives 0.70. A change of insulator was 0.69 eV off for electrons, against 0.64, and 0.87 for holes, against 0.92. Without silica, both were about twice as far off as predicting no change. Against internal photoemission, the conduction edges of insulators other than silica lay 0.5 eV too low on silicon, on average, and 0.5 eV too high on germanium. Barriers for holes were 0.7 eV too high on average, and Al₂O₃'s and HfO₂'s on silicon 0.9 to 2.3 eV too high. Nine of the alloy channels weren't compared, SiGe among them. The channel's gap, which the barrier for electrons subtracts, is unchecked, as are the density, the permittivity and the bonds.", "properties": {}}, "caveats": ["The potential feels no long-range field, and it sets where the ions near the interface end up, and so the interface's dipole. Melting eight pairs again in r²SCAN moved their mean barriers by up to 0.7 eV, and the standard errors leave that out.", "A stack has a gap if r²SCAN gives it over 0.3 eV at its one k-point. The others are averaged in, and the mean is unsound if they are the majority.", "By our own rule, a cell is partly crystallised if its cations' strongest Bragg peak is over half a perfect crystal's. Glassy ones have 0.15 to 0.4 of it, and some lie between.", "The hybrid's gaps of these glasses can miss those of real films by about 2 eV either way. Silica's is 9.9 eV against a measured 8.9 (Afanas'ev and Stesmans, 2000)."], "against_photoemission": "This very pair wasn't compared. In the check's TiO₂ on Si, the barrier for holes is 1.13 eV above one group's measured value. This design may miss by another amount.", "this_stack": {"electron_barrier_ev": null, "hole_barrier_ev": null, "r2scan_gap_at_one_k_point_ev": 0.126}, "mean_of_all_stacks": {"electron_barrier_ev": null, "hole_barrier_ev": null, "percent_with_a_gap": 20.0}, "partly_crystallised": false, "strongest_bragg_peak_of_the_cations": 0.25, "mean_atom_of_the_channel_faces": {"bonds_to_insulator_anions": 2.0, "bonds_to_insulator_cations": 0.0, "bonds_along_the_face": 0.0, "share_with_under_four_bonds": 0.0}, "largest_force_left_ev_angstrom": 0.063, "quench_ps": 13.8, "structure_from_learned_potential": {"lattice_angstrom": [[10.88, 0.0, 0.0], [0.0, 10.88, 0.0], [0.0, 0.0, 30.771]], "sites_fractional": [["Si", 0.0081, 0.0288, 0.4403], ["Si", 0.2252, 0.2257, 0.4386], ["Si", 0.0202, 0.5227, 0.449], ["Si", 0.2243, 0.7379, 0.4436], ["Si", 0.5205, 0.0222, 0.436], ["Si", 0.7311, 0.2216, 0.4355], ["Si", 0.5273, 0.5204, 0.445], ["Si", 0.7278, 0.7355, 0.4452], ["Si", 0.1207, 0.3799, 0.4004], ["Si", 0.3732, 0.1272, 0.3951], ["Si", 0.1202, 0.8799, 0.3996], ["Si", 0.374, 0.6246, 0.4022], ["Si", 0.6261, 0.3781, 0.3983], ["Si", 0.873, 0.1227, 0.3916], ["Si", 0.6252, 0.8702, 0.3967], ["Si", 0.871, 0.6217, 0.403], ["Si", 0.0009, 0.2555, 0.3531], ["Si", 0.2482, 0.9974, 0.3534], ["Si", 0.9961, 0.7484, 0.3562], ["Si", 0.251, 0.4999, 0.3555], ["Si", 0.5, 0.2547, 0.3533], ["Si", 0.7478, 0.9938, 0.3516], ["Si", 0.4949, 0.7477, 0.3544], ["Si", 0.753, 0.5005, 0.3546], ["Si", 0.125, 0.125, 0.3094], ["Si", 0.375, 0.375, 0.3094], ["Si", 0.125, 0.625, 0.3094], ["Si", 0.375, 0.875, 0.3094], ["Si", 0.625, 0.125, 0.3094], ["Si", 0.875, 0.375, 0.3094], ["Si", 0.625, 0.625, 0.3094], ["Si", 0.875, 0.875, 0.3094], ["Si", 0.0, 0.0, 0.2652], ["Si", 0.25, 0.25, 0.2652], ["Si", 0.0, 0.5, 0.2652], ["Si", 0.25, 0.75, 0.2652], ["Si", 0.5, 0.0, 0.2652], ["Si", 0.75, 0.25, 0.2652], ["Si", 0.5, 0.5, 0.2652], ["Si", 0.75, 0.75, 0.2652], ["Si", 0.125, 0.375, 0.221], ["Si", 0.375, 0.125, 0.221], ["Si", 0.125, 0.875, 0.221], ["Si", 0.375, 0.625, 0.221], ["Si", 0.625, 0.375, 0.221], ["Si", 0.875, 0.125, 0.221], ["Si", 0.625, 0.875, 0.221], ["Si", 0.875, 0.625, 0.221], ["Si", 0.0, 0.25, 0.1768], ["Si", 0.25, 0.0, 0.1768], ["Si", 0.0, 0.75, 0.1768], ["Si", 0.25, 0.5, 0.1768], ["Si", 0.5, 0.25, 0.1768], ["Si", 0.75, 0.0, 0.1768], ["Si", 0.5, 0.75, 0.1768], ["Si", 0.75, 0.5, 0.1768], ["Si", 0.125, 0.125, 0.1326], ["Si", 0.375, 0.375, 0.1326], ["Si", 0.125, 0.625, 0.1326], ["Si", 0.375, 0.875, 0.1326], ["Si", 0.625, 0.125, 0.1326], ["Si", 0.875, 0.375, 0.1326], ["Si", 0.625, 0.625, 0.1326], ["Si", 0.875, 0.875, 0.1326], ["Si", 0.9984, 0.0024, 0.0875], ["Si", 0.2495, 0.2474, 0.0873], ["Si", 0.9973, 0.5043, 0.0873], ["Si", 0.2446, 0.7517, 0.0879], ["Si", 0.4982, 0.0051, 0.0879], ["Si", 0.7429, 0.2526, 0.0877], ["Si", 0.497, 0.5056, 0.0882], ["Si", 0.7497, 0.7461, 0.0874], ["Si", 0.1191, 0.3722, 0.0453], ["Si", 0.3776, 0.1291, 0.0402], ["Si", 0.1216, 0.8764, 0.0421], ["Si", 0.368, 0.6267, 0.0438], ["Si", 0.6172, 0.3811, 0.0429], ["Si", 0.8636, 0.122, 0.0444], ["Si", 0.6167, 0.8698, 0.0464], ["Si", 0.874, 0.6263, 0.0393], ["Si", 0.9716, 0.2659, 0.0029], ["Si", 0.2745, 0.9757, 0.9996], ["Si", 0.9697, 0.7828, 0.9958], ["Si", 0.2517, 0.488, 0.0016], ["Si", 0.468, 0.2906, 0.9958], ["Si", 0.7496, 0.9784, 0.0018], ["Si", 0.4771, 0.7676, 0.9997], ["Si", 0.7669, 0.4739, 0.9979], ["O", 0.3762, 0.8723, 0.9841], ["O", 0.866, 0.3649, 0.9896], ["O", 0.7896, 0.3224, 0.5617], ["O", 0.9738, 0.9875, 0.9084], ["Al", 0.4486, 0.6838, 0.6049], ["O", 0.9378, 0.5413, 0.6809], ["O", 0.3297, 0.4933, 0.724], ["Al", 0.6469, 0.0026, 0.5847], ["O", 0.6893, 0.23, 0.7836], ["O", 0.7057, 0.6228, 0.6915], ["O", 0.8972, 0.5311, 0.8311], ["O", 0.2769, 0.0598, 0.8096], ["Al", 0.3293, 0.653, 0.6828], ["O", 0.0311, 0.7849, 0.667], ["O", 0.1877, 0.5722, 0.6626], ["Al", 0.2147, 0.4275, 0.6909], ["Al", 0.0863, 0.0412, 0.5668], ["Ti", 0.939, 0.1167, 0.657], ["O", 0.6683, 0.0251, 0.961], ["O", 0.7249, 0.6522, 0.8849], ["O", 0.108, 0.6452, 0.4505], ["Ti", 0.3844, 0.406, 0.6118], ["Ti", 0.7337, 0.7188, 0.7496], ["O", 0.2098, 0.1319, 0.7179], ["O", 0.596, 0.8285, 0.7231], ["O", 0.7606, 0.0644, 0.54], ["Ti", 0.6045, 0.0165, 0.9052], ["O", 0.4808, 0.446, 0.4879], ["Ti", 0.4604, 0.8925, 0.755], ["Ti", 0.3673, 0.5525, 0.8679], ["O", 0.3043, 0.3225, 0.659], ["Al", 0.2947, 0.6852, 0.7807], ["O", 0.9123, 0.6981, 0.7597], ["Ti", 0.0933, 0.0985, 0.9222], ["O", 0.178, 0.9005, 0.8776], ["O", 0.2208, 0.3934, 0.5705], ["O", 0.2539, 0.5266, 0.5042], ["Ti", 0.3378, 0.8712, 0.8631], ["O", 0.718, 0.3831, 0.8627], ["O", 0.4464, 0.9606, 0.4773], ["O", 0.2337, 0.4761, 0.8837], ["Al", 0.1115, 0.5486, 0.9122], ["Ti", 0.1107, 0.5014, 0.5485], ["Ti", 0.6224, 0.535, 0.6502], ["Al", 0.9789, 0.813, 0.7243], ["Ti", 0.7113, 0.2975, 0.6223], ["Al", 0.5796, 0.1522, 0.7528], ["O", 0.5847, 0.9319, 0.6375], ["O", 0.527, 0.0192, 0.7805], ["O", 0.5453, 0.4062, 0.7956], ["O", 0.6337, 0.1626, 0.8795], ["Al", 0.7517, 0.7846, 0.8518], ["O", 0.1781, 0.5566, 0.9637], ["Ti", 0.3969, 0.4013, 0.769], ["Ti", 0.7105, 0.383, 0.8001], ["O", 0.6085, 0.6741, 0.6089], ["Al", 0.3786, 0.1212, 0.5823], ["O", 0.6629, 0.0853, 0.7085], ["O", 0.832, 0.9812, 0.6439], ["O", 0.213, 0.0336, 0.9564], ["O", 0.8661, 0.368, 0.7575], ["O", 0.0239, 0.2086, 0.9582], ["O", 0.1554, 0.1919, 0.8789], ["O", 0.9814, 0.9099, 0.5611], ["O", 0.4437, 0.9708, 0.8899], ["Ti", 0.9452, 0.8707, 0.6202], ["Ti", 0.5551, 0.3041, 0.8914], ["O", 0.3683, 0.7838, 0.6434], ["O", 0.4065, 0.2745, 0.5676], ["O", 0.9647, 0.4798, 0.9139], ["O", 0.986, 0.4978, 0.592], ["O", 0.413, 0.2653, 0.8654], ["Ti", 0.8025, 0.4789, 0.715], ["O", 0.7192, 0.5066, 0.9484], ["Ti", 0.2727, 0.2087, 0.8385], ["O", 0.0168, 0.7536, 0.9464], ["O", 0.734, 0.8646, 0.5675], ["O", 0.3562, 0.3877, 0.9851], ["Ti", 0.8577, 0.1968, 0.5287], ["O", 0.0895, 0.361, 0.7142], ["Al", 0.6091, 0.604, 0.9235], ["O", 0.3477, 0.7362, 0.7301], ["O", 0.4874, 0.0111, 0.5612], ["O", 0.081, 0.9111, 0.75], ["Ti", 0.3725, 0.9183, 0.5268], ["Ti", 0.8283, 0.5025, 0.8847], ["Al", 0.4263, 0.9342, 0.6546], ["O", 0.5445, 0.7091, 0.9578], ["O", 0.2867, 0.2741, 0.4838], ["O", 0.0124, 0.172, 0.5475], ["O", 0.622, 0.6321, 0.4581], ["O", 0.6944, 0.9079, 0.879], ["O", 0.5107, 0.4966, 0.8964], ["Ti", 0.997, 0.2645, 0.7469], ["Ti", 0.0003, 0.6605, 0.8169], ["O", 0.0628, 0.1749, 0.7905], ["Ti", 0.6911, 0.9404, 0.688], ["O", 0.9151, 0.8001, 0.8451], ["O", 0.873, 0.2527, 0.6386], ["O", 0.8831, 0.7161, 0.6116], ["O", 0.2733, 0.3237, 0.7947], ["Al", 0.2959, 0.6596, 0.5359], ["O", 0.0043, 0.474, 0.4993], ["O", 0.5306, 0.2658, 0.9487], ["O", 0.8199, 0.2625, 0.4755], ["O", 0.6503, 0.1543, 0.609], ["O", 0.4517, 0.2414, 0.7311], ["O", 0.3944, 0.551, 0.5723], ["O", 0.6835, 0.7668, 0.8009], ["O", 0.7838, 0.6031, 0.5391], ["O", 0.6236, 0.1234, 0.4518], ["O", 0.083, 0.6668, 0.8718], ["O", 0.3627, 0.7136, 0.8823], ["Al", 0.3486, 0.1668, 0.6916], ["O", 0.1222, 0.1232, 0.4519], ["O", 0.1571, 0.6537, 0.5668], ["O", 0.369, 0.0854, 0.6379], ["O", 0.402, 0.9851, 0.7085], ["O", 0.2518, 0.0311, 0.5544], ["O", 0.6971, 0.3847, 0.6849], ["O", 0.4067, 0.7741, 0.5564], ["O", 0.3675, 0.5587, 0.8068], ["Al", 0.8399, 0.92, 0.5227], ["O", 0.7825, 0.8153, 0.484], ["Ti", 0.0194, 0.612, 0.6408], ["O", 0.9484, 0.1317, 0.714], ["O", 0.5446, 0.3777, 0.6239], ["Al", 0.8364, 0.4791, 0.5671], ["Al", 0.7417, 0.7066, 0.5784], ["Ti", 0.1573, 0.0525, 0.7652], ["O", 0.8223, 0.8554, 0.7149], ["O", 0.7212, 0.5413, 0.7639], ["O", 0.3627, 0.824, 0.8039], ["O", 0.8572, 0.8805, 0.9877], ["O", 0.1379, 0.6584, 0.7851], ["O", 0.748, 0.4856, 0.6151], ["Ti", 0.0288, 0.8345, 0.8929], ["O", 0.0596, 0.0316, 0.6248], ["Ti", 0.3473, 0.3889, 0.5196], ["O", 0.937, 0.0041, 0.4852], ["O", 0.4403, 0.5663, 0.6516], ["O", 0.2708, 0.781, 0.4932]]}, "structure_after_r2scan": {"lattice_angstrom": [[10.88, 0.0, 0.0], [0.0, 10.88, 0.0], [0.0, 0.0, 30.771]], "sites_fractional": [["Si", 0.0118, 0.0332, 0.4396], ["Si", 0.2296, 0.2263, 0.4384], ["Si", 0.0242, 0.5213, 0.4506], ["Si", 0.226, 0.7362, 0.445], ["Si", 0.5259, 0.0257, 0.4355], ["Si", 0.7342, 0.2242, 0.4353], ["Si", 0.5323, 0.5246, 0.4447], ["Si", 0.7316, 0.7379, 0.4461], ["Si", 0.124, 0.3813, 0.4012], ["Si", 0.3759, 0.1276, 0.395], ["Si", 0.122, 0.8792, 0.401], ["Si", 0.3754, 0.626, 0.4029], ["Si", 0.6289, 0.3809, 0.3985], ["Si", 0.875, 0.1249, 0.3913], ["Si", 0.6292, 0.872, 0.3974], ["Si", 0.8741, 0.6216, 0.4046], ["Si", 0.0032, 0.2575, 0.3531], ["Si", 0.2488, 0.9976, 0.3537], ["Si", 0.9977, 0.7482, 0.3566], ["Si", 0.2525, 0.5013, 0.3556], ["Si", 0.5022, 0.2562, 0.3533], ["Si", 0.7494, 0.9953, 0.3515], ["Si", 0.4971, 0.7496, 0.3548], ["Si", 0.7555, 0.5026, 0.3546], ["Si", 0.125, 0.125, 0.3094], ["Si", 0.375, 0.375, 0.3094], ["Si", 0.125, 0.625, 0.3094], ["Si", 0.375, 0.875, 0.3094], ["Si", 0.625, 0.125, 0.3094], ["Si", 0.875, 0.375, 0.3094], ["Si", 0.625, 0.625, 0.3094], ["Si", 0.875, 0.875, 0.3094], ["Si", 0.0, 0.0, 0.2652], ["Si", 0.25, 0.25, 0.2652], ["Si", 0.0, 0.5, 0.2652], ["Si", 0.25, 0.75, 0.2652], ["Si", 0.5, 0.0, 0.2652], ["Si", 0.75, 0.25, 0.2652], ["Si", 0.5, 0.5, 0.2652], ["Si", 0.75, 0.75, 0.2652], ["Si", 0.125, 0.375, 0.221], ["Si", 0.375, 0.125, 0.221], ["Si", 0.125, 0.875, 0.221], ["Si", 0.375, 0.625, 0.221], ["Si", 0.625, 0.375, 0.221], ["Si", 0.875, 0.125, 0.221], ["Si", 0.625, 0.875, 0.221], ["Si", 0.875, 0.625, 0.221], ["Si", 0.0, 0.25, 0.1768], ["Si", 0.25, 0.0, 0.1768], ["Si", 0.0, 0.75, 0.1768], ["Si", 0.25, 0.5, 0.1768], ["Si", 0.5, 0.25, 0.1768], ["Si", 0.75, 0.0, 0.1768], ["Si", 0.5, 0.75, 0.1768], ["Si", 0.75, 0.5, 0.1768], ["Si", 0.125, 0.125, 0.1326], ["Si", 0.375, 0.375, 0.1326], ["Si", 0.125, 0.625, 0.1326], ["Si", 0.375, 0.875, 0.1326], ["Si", 0.625, 0.125, 0.1326], ["Si", 0.875, 0.375, 0.1326], ["Si", 0.625, 0.625, 0.1326], ["Si", 0.875, 0.875, 0.1326], ["Si", 0.0008, 0.0005, 0.088], ["Si", 0.2525, 0.2452, 0.0875], ["Si", 0.0002, 0.5017, 0.0875], ["Si", 0.2473, 0.7493, 0.088], ["Si", 0.5009, 0.0019, 0.0881], ["Si", 0.7456, 0.2506, 0.088], ["Si", 0.4992, 0.5026, 0.088], ["Si", 0.7521, 0.7443, 0.0879], ["Si", 0.1235, 0.3701, 0.0455], ["Si", 0.3816, 0.1257, 0.0404], ["Si", 0.1256, 0.8758, 0.0425], ["Si", 0.37, 0.623, 0.0437], ["Si", 0.6213, 0.378, 0.0425], ["Si", 0.8673, 0.1199, 0.0451], ["Si", 0.6198, 0.8663, 0.0466], ["Si", 0.8777, 0.6249, 0.0398], ["Si", 0.9777, 0.2619, 0.0043], ["Si", 0.281, 0.9711, 0.0002], ["Si", 0.9746, 0.7822, 0.9975], ["Si", 0.2577, 0.4819, 0.0013], ["Si", 0.474, 0.2843, 0.9963], ["Si", 0.7553, 0.9754, 0.0036], ["Si", 0.4824, 0.7609, 0.0004], ["Si", 0.7743, 0.4705, 0.9989], ["O", 0.3814, 0.866, 0.9847], ["O", 0.8743, 0.3626, 0.9904], ["O", 0.8104, 0.3135, 0.5616], ["O", 0.9967, 0.9798, 0.907], ["Al", 0.4667, 0.681, 0.6045], ["O", 0.9591, 0.54, 0.679], ["O", 0.3485, 0.4971, 0.7225], ["Al", 0.663, 0.0014, 0.5854], ["O", 0.7097, 0.2345, 0.7822], ["O", 0.7268, 0.6231, 0.6895], ["O", 0.902, 0.5297, 0.8311], ["O", 0.2855, 0.0579, 0.8038], ["Al", 0.3504, 0.6508, 0.6832], ["O", 0.0401, 0.7851, 0.6651], ["O", 0.2077, 0.5732, 0.6615], ["Al", 0.2346, 0.4292, 0.6894], ["Al", 0.1019, 0.0423, 0.5661], ["Ti", 0.9609, 0.1106, 0.659], ["O", 0.6751, 0.0243, 0.9624], ["O", 0.7337, 0.6467, 0.8855], ["O", 0.1103, 0.6453, 0.4561], ["Ti", 0.4054, 0.4017, 0.6106], ["Ti", 0.7494, 0.7173, 0.7504], ["O", 0.2307, 0.1284, 0.7146], ["O", 0.6113, 0.8274, 0.7251], ["O", 0.7693, 0.061, 0.5405], ["Ti", 0.6227, 0.0101, 0.9058], ["O", 0.4911, 0.4467, 0.488], ["Ti", 0.4752, 0.8957, 0.7558], ["Ti", 0.3851, 0.5362, 0.8649], ["O", 0.3258, 0.3223, 0.6587], ["Al", 0.3108, 0.6861, 0.7804], ["O", 0.9281, 0.6903, 0.7582], ["Ti", 0.105, 0.0984, 0.9228], ["O", 0.2016, 0.879, 0.8779], ["O", 0.2364, 0.3877, 0.5711], ["O", 0.2658, 0.5248, 0.5054], ["Ti", 0.3606, 0.8527, 0.8654], ["O", 0.7323, 0.3765, 0.8623], ["O", 0.4531, 0.9641, 0.4776], ["O", 0.2489, 0.4607, 0.8794], ["Al", 0.126, 0.5267, 0.9094], ["Ti", 0.1259, 0.4942, 0.5485], ["Ti", 0.6438, 0.5331, 0.6479], ["Al", 0.9935, 0.8075, 0.7227], ["Ti", 0.7355, 0.2954, 0.6203], ["Al", 0.5994, 0.1531, 0.7528], ["O", 0.6037, 0.9297, 0.6384], ["O", 0.544, 0.0216, 0.7812], ["O", 0.5591, 0.4024, 0.799], ["O", 0.6472, 0.1563, 0.8795], ["Al", 0.7698, 0.7784, 0.8539], ["O", 0.1891, 0.5433, 0.9607], ["Ti", 0.4178, 0.4026, 0.7675], ["Ti", 0.7277, 0.3868, 0.8002], ["O", 0.6274, 0.671, 0.6063], ["Al", 0.3966, 0.1175, 0.5811], ["O", 0.6851, 0.0833, 0.71], ["O", 0.8508, 0.9788, 0.6465], ["O", 0.2239, 0.029, 0.9558], ["O", 0.8858, 0.3757, 0.7571], ["O", 0.0318, 0.2045, 0.9593], ["O", 0.1695, 0.1847, 0.8777], ["O", 0.9984, 0.9109, 0.5586], ["O", 0.4642, 0.9554, 0.8917], ["Ti", 0.9523, 0.868, 0.6165], ["Ti", 0.5608, 0.293, 0.8907], ["O", 0.389, 0.7817, 0.6435], ["O", 0.425, 0.2712, 0.5669], ["O", 0.9783, 0.4588, 0.9111], ["O", 0.0014, 0.4906, 0.5915], ["O", 0.4216, 0.2502, 0.8627], ["Ti", 0.8223, 0.4831, 0.7133], ["O", 0.7315, 0.5024, 0.9484], ["Ti", 0.2776, 0.2033, 0.8343], ["O", 0.0258, 0.7517, 0.9483], ["O", 0.7648, 0.864, 0.5726], ["O", 0.3632, 0.3819, 0.9857], ["Ti", 0.8729, 0.187, 0.5252], ["O", 0.1112, 0.3613, 0.7137], ["Al", 0.618, 0.5967, 0.9237], ["O", 0.3612, 0.7397, 0.7299], ["O", 0.5037, 0.0042, 0.5622], ["O", 0.0947, 0.9072, 0.7485], ["Ti", 0.3835, 0.9135, 0.5262], ["Ti", 0.8384, 0.4944, 0.886], ["Al", 0.4444, 0.9327, 0.6539], ["O", 0.5506, 0.6988, 0.9589], ["O", 0.294, 0.2726, 0.4839], ["O", 0.0266, 0.1719, 0.547], ["O", 0.6232, 0.6376, 0.46], ["O", 0.7204, 0.9046, 0.8814], ["O", 0.5249, 0.4836, 0.8962], ["Ti", 0.0155, 0.271, 0.7469], ["Ti", 0.0132, 0.6546, 0.8178], ["O", 0.0907, 0.1897, 0.7906], ["Ti", 0.7076, 0.9379, 0.6893], ["O", 0.9327, 0.7921, 0.8463], ["O", 0.8923, 0.2459, 0.6415], ["O", 0.9033, 0.7075, 0.6091], ["O", 0.2948, 0.3284, 0.793], ["Al", 0.3064, 0.6576, 0.5369], ["O", 0.0107, 0.4671, 0.5011], ["O", 0.5329, 0.2575, 0.9479], ["O", 0.8248, 0.2647, 0.4754], ["O", 0.6706, 0.1513, 0.6105], ["O", 0.4725, 0.2411, 0.7304], ["O", 0.4081, 0.5468, 0.5737], ["O", 0.7051, 0.7647, 0.8023], ["O", 0.8002, 0.5979, 0.5367], ["O", 0.6274, 0.1267, 0.4531], ["O", 0.0928, 0.6517, 0.8732], ["O", 0.3846, 0.694, 0.8828], ["Al", 0.3714, 0.1655, 0.6904], ["O", 0.1256, 0.1259, 0.4532], ["O", 0.1696, 0.6471, 0.5691], ["O", 0.3895, 0.0847, 0.6371], ["O", 0.4252, 0.987, 0.7077], ["O", 0.2675, 0.0301, 0.555], ["O", 0.7207, 0.3862, 0.6833], ["O", 0.4193, 0.7683, 0.5567], ["O", 0.3874, 0.5595, 0.8045], ["Al", 0.8518, 0.9206, 0.5224], ["O", 0.7849, 0.8155, 0.4865], ["Ti", 0.039, 0.6111, 0.6378], ["O", 0.9804, 0.1276, 0.7168], ["O", 0.5663, 0.3759, 0.623], ["Al", 0.8561, 0.4718, 0.5628], ["Al", 0.7619, 0.7007, 0.5762], ["Ti", 0.1648, 0.0549, 0.7604], ["O", 0.8369, 0.8543, 0.7172], ["O", 0.7296, 0.5401, 0.7624], ["O", 0.3845, 0.8199, 0.8053], ["O", 0.8624, 0.879, 0.9878], ["O", 0.1548, 0.6594, 0.7876], ["O", 0.7677, 0.4829, 0.612], ["Ti", 0.0484, 0.8238, 0.8947], ["O", 0.0742, 0.0292, 0.6238], ["Ti", 0.3609, 0.3848, 0.5188], ["O", 0.9366, 0.0159, 0.4851], ["O", 0.4638, 0.5664, 0.6519], ["O", 0.279, 0.7805, 0.4945]]}, "definitions": "The barrier for holes is the channel's valence edge less the insulator's, and that for electrons is the insulator's conduction edge less the channel's. By our own rule, the glass's valence edge passes over one filled level for every 20 anions, which in oxides usually puts it 0.2 to 0.7 eV under the highest, and with nitrogen can put it further. Its conduction edge passes over up to as many empty levels that are spread over fewer than ten atoms.", "notes_on_the_results": {"why_null": "Most of this design's stacks have no gap, so charge can cross their interfaces and pin the line-up. The mean barriers are left null, as are those of each stack with no gap."}, "run_times": ["r²SCAN and HSE06 on the channel's crystal in our DFT code (8 atoms): 26 s on 16 vCPUs (Intel Xeon).", "melt, quench and vibrations of the glass with PET-MAD, 6 runs (112 atoms): 2,667 to 2,996 s each on 4 vCPUs (AMD EPYC).", "r²SCAN relaxation of the glass in our DFT code, 6 runs (112 atoms): 187 to 575 s each on 16 vCPUs (AMD EPYC, Intel Xeon).", "levels of the glass in our DFT code, once with HSE06 and twice with dielectric-dependent PBE0, 6 runs (112 atoms): 313 to 1,207 s each on 16 vCPUs (AMD EPYC, Intel Xeon).", "melt and quench of the insulator on the channel with PET-MAD, 10 runs (230 atoms): 510 to 1,235 s each on 16 vCPUs (AMD EPYC, Intel Xeon).", "r²SCAN relaxation of the stack in our DFT code, 10 runs (230 atoms): 140 to 668 s each on 16 vCPUs (AMD EPYC, Intel Xeon)."]}